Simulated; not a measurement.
{"formula": "Mg2ZnBN3", "space_group": "P6_3/mmc", "property": "lattice thermal conductivity", "of": {"temperature_K": 300}, "method": {"name": "the phonons' Boltzmann equation with three-phonon, four-phonon and isotope scattering, and wave-like tunnelling between branches, on forces from r²SCAN", "program": "The DFT code, phono3py 4.13 and FourPhonon 1.3, with our own scripts for the force constants", "known_error": "In our test of r²SCAN near 300 K on 44 crystals that are bonded in three dimensions, it lay typically 13% above single crystals' measured values and 50% above polycrystals', and one in ten was off by a factor of 2."}, "notes": ["The conductivity is a mean over directions, for the perfect lattice as it is at 0 K, whether or not that survives to this temperature.", "The force constants were fitted to the forces in 56 randomly displaced supercells, with Born charges found by perturbation theory with r²SCAN.", "The strongest bonds set the cubic forces' share, which says little of a loosely held atom.", "The carriers' medians are weighted by the heat that each mode carries, and that of the free path needn't be the product of the other two. These medians follow whichever modes still carry the heat, so more scattering can raise them.", "The carriers' speed along a direction is only its part that way, and the figures that name no direction are of the mean.", "Branches are counted from the lowest at each wavevector.", "The phonons' mesh has 507 wavevectors, and a listed mode's share of the heat is that of all its equivalent wavevectors together. The modes nearest Γ also stand for the longer waves that the mesh misses, so their shares, and those of the lowest frequencies, depend on the mesh.", "Tunnelling between branches is in the conductivity, and is left out of the shares of the heat and of the medians.", "The grains' walls are taken to scatter every phonon. The values by axis within one grain include tunnelling.", "The crystal is taken as perfectly ordered, and any mixing of its elements on one kind of site, as in a solid solution, would usually lower the conductivity, and greatly if their masses differ widely.", "An element's sites are numbered in the order in which the structure lists them.", "Wavevectors q are in the reciprocal axes of the conventional cell.", "The remaining notes are on the crystal's structure and ground state.", "The gap in r²SCAN is typically 20 to 30% too narrow, by our tests."], "values": {"conductivity_W_per_m_K": 32, "conductivity_by_axis_W_per_m_K": {"a": 39, "b": 39, "c": 17}, "isotopically_pure_conductivity_W_per_m_K": 35, "conductivity_in_100_nm_grains_W_per_m_K": 18, "conductivity_by_axis_within_one_100_nm_grain_W_per_m_K": {"a": 23, "b": 23, "c": 8.4}, "frequency_below_which_heat_is_carried_in_100_nm_grains_cm-1": {"50%": 172, "90%": 289}, "percent_of_heat_by_the_lowest_three_branches_in_100_nm_grains": 22, "lattice_thermal_diffusivity_mm2_per_s": 13, "isochoric_heat_capacity_MJ_per_m3_K": 2.39, "heat_carriers": {"median_free_path_nm": 47, "median_speed_km_per_s": 3.4, "median_lifetime_ps": 13, "percent_of_heat_capacity_that_carries_half_the_heat": 3.1}, "heat_carriers_along_the_best_direction": {"median_speed_km_per_s": 2.8, "median_lifetime_ps": 12, "percent_of_heat_capacity_that_carries_half_the_heat": 2.4}, "heat_carriers_along_the_worst_direction": {"median_speed_km_per_s": 2.7, "median_lifetime_ps": 26, "percent_of_heat_capacity_that_carries_half_the_heat": 0.39}, "frequency_below_which_heat_is_carried_cm-1": {"50%": 122, "90%": 258}, "percent_of_heat_by_frequency_cm-1": {"0 to 50": 17, "50 to 100": 27, "100 to 150": 15, "150 to 200": 18, "200 to 250": 12, "250 to 300": 5, "300 to 350": 2, "over 350": 3}, "percent_of_heat_by_branch": {"1": 16, "2": 11, "3": 9, "4": 9, "5": 11, "6": 5, "7 to 42": 40}, "modes_that_carry_the_most_heat": [{"branch": 4, "at": "q = (1/13, 0, 0)", "equivalent_wavevectors": 6, "frequency_cm-1": 65, "speed_km_per_s": 7.3, "lifetime_ps": 52, "percent_of_heat": 5.0}, {"branch": 1, "at": "q = (1/13, 0, 0)", "equivalent_wavevectors": 6, "frequency_cm-1": 28, "speed_km_per_s": 3.4, "lifetime_ps": 180, "percent_of_heat": 3.8}, {"branch": 1, "at": "q = (1/13, 0, 1/3)", "equivalent_wavevectors": 12, "frequency_cm-1": 38, "speed_km_per_s": 3.4, "lifetime_ps": 110, "percent_of_heat": 3.7}, {"branch": 5, "at": "q = (1/13, 0, 1/3)", "equivalent_wavevectors": 12, "frequency_cm-1": 75, "speed_km_per_s": 6.2, "lifetime_ps": 30, "percent_of_heat": 3.5}, {"branch": 2, "at": "q = (1/13, 0, 0)", "equivalent_wavevectors": 6, "frequency_cm-1": 32, "speed_km_per_s": 3.6, "lifetime_ps": 150, "percent_of_heat": 3.5}, {"branch": 3, "at": "q = (1/13, 0, 1/3)", "equivalent_wavevectors": 12, "frequency_cm-1": 53, "speed_km_per_s": 4.7, "lifetime_ps": 50, "percent_of_heat": 3.3}, {"branch": 4, "at": "q = (1/13, 0, 1/3)", "equivalent_wavevectors": 12, "frequency_cm-1": 69, "speed_km_per_s": 5.3, "lifetime_ps": 30, "percent_of_heat": 1.8}, {"branch": 2, "at": "q = (0, 0, 1/3)", "equivalent_wavevectors": 2, "frequency_cm-1": 19, "speed_km_per_s": 2.7, "lifetime_ps": 460, "percent_of_heat": 1.8}], "heat_capacity_weighted_anharmonic_linewidth_percent_of_frequency": 0.56, "cubic_forces_at_classical_thermal_displacements_percent_of_harmonic": 17, "four_phonon_percent_of_heat_carrying_phonons_scattering": 8, "tunnelling_percent_of_conductivity": 1}, "structure": {"cell": {"a": 3.444, "c": 16.479}, "sites": [["Mg", "4f", "1/3", "2/3", 0.1228], ["Zn", "2b", 0, 0, 0.25], ["B", "2a", 0, 0, 0], ["N", "2c", "1/3", "2/3", 0.25], ["N", "4e", 0, 0, 0.0811]], "relaxed_in": "r²SCAN", "starting_structure": "a calculated one, made by putting other elements into a structure from the Materials Project or the Crystallography Open Database and relaxing it with the learned potential PET-OMat"}, "ground_state": {"method": "r²SCAN", "program": "dft", "energy_above_hull_meV_per_atom": 12, "magnetic_order": "none"}, "notes_on_the_results": {"notes": ["The conductivity would be 10% higher without four-phonon scattering, and 4% lower in the relaxation-time approximation.", "Our own correction for the longest sound waves, which phono3py's mesh samples poorly, gives 11% of the conductivity.", "By the fitted force constants, the lowest optical mode at Γ is 42 cm⁻¹, moving the atoms mostly perpendicular to c, with 48% of its kinetic energy on Zn, 26% on Mg and 26% on N (16% on N2); and the lowest mode of the waves that double the cell, at A, is 28 cm⁻¹, moving the atoms mostly perpendicular to c, with 42% of its kinetic energy on Zn, 28% on Mg and 26% on N (17% on N2). Under 40 cm⁻¹ the fit can be off by tens of cm⁻¹, and can hide a weak instability. A mode can be low because its atoms are heavy, so these shares needn't show which atom is held most loosely.", "A separate calculation of its harmonic spectrum, by frozen waves, found no imaginary mode at its own wavevectors."]}, "run_times": {"this_property": ["Drawing of randomly displaced supercells: 1 s on 4 vCPUs (AMD EPYC).", "r²SCAN single point, 11 runs: from 7 s (56 atoms, 9 k-points) to 30 s (70 atoms, 24 k-points) on 16 vCPUs, summing to 2.3 min.", "r²SCAN single point, 49 runs: from 11 s (42 atoms, 10 k-points) to 75 s (70 atoms, 24 k-points) on 4 vCPUs, summing to 23 min.", "r²SCAN DFPT permittivity and Born charges with their ground state (14 atoms, 162 k-points, 432-point k-mesh for the density and further k-points of its own for the field's response): 49 s on 16 vCPUs (AMD EPYC).", "phono3py and FourPhonon, phonon Boltzmann transport with three-phonon scattering and randomly sampled four-phonon processes, after a fit of force constants to given forces (14 atoms, 507 three-phonon q-points): 2.4 min on 16 vCPUs (AMD EPYC).", "Together these used 3.0 vCPU-hours."]}}